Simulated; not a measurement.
{"formula": "LiSbF4", "space_group": "P2_13", "property": "Seebeck coefficient against doping and temperature", "of": {"carriers": "holes"}, "method": {"name": "Boltzmann equation at a constant relaxation time, on HSE06's bands with spin–orbit coupling, as our own script fitted them to its levels and r²SCAN's", "program": "The DFT code and BoltzTraP2 26.3.1", "known_error": "In our only tests with gaps over 1 eV in r²SCAN, on three oxides and TiCoSb, whose gaps reach 2.2 eV, it fell short of all 14 measured coefficients, typically by a third."}, "notes": ["BoltzTraP2 interpolated the bands from 51 k-points that symmetry leaves distinct, and misses further points near the edges by about 2 meV.", "Each mass is that of one parabolic band with as many holes and the same conductivity or Seebeck coefficient.", "While one sign of carrier conducts, the coefficient depends on how the relaxation time changes with energy, and not on its length. The second set of values has scattering in proportion to the density of states, which in doped crystals missed measurements by more, nearly always falling short, and sometimes had the wrong sign.", "Doping only moves the Fermi level in the static crystal's bands, which is crude at 10²¹ per cm³. Phonon drag and polarons are left out, and whether the crystal can be so doped or so heated isn't calculated.", "The remaining notes are on the crystal's structure and ground state.", "The gap of a halide in r²SCAN is typically 25 to 35% too narrow, by our tests."], "caution": "Some of these results are doubtful; see the notes after them.", "values": {"net_doping_per_cm3": [1e+18, 1e+19, 1e+20, 1e+21], "seebeck_coefficient_microvolt_per_K": {"300 K": [807, 608, 410, 208], "600 K": [828, 629, 430, 228], "900 K": [845, 646, 448, 246]}, "seebeck_coefficient_with_scattering_by_density_of_states_microvolt_per_K": {"300 K": [810, 612, 413, 212], "600 K": [876, 678, 480, 283], "900 K": [920, 723, 524, 327]}, "conductivity_over_relaxation_time_1e18_per_ohm_m_s": {"300 K": [0.0029, 0.029, 0.29, 2.8], "600 K": [0.0023, 0.023, 0.23, 2.2], "900 K": [0.0018, 0.018, 0.18, 1.8]}, "fermi_level_below_the_valence_band_top_eV": {"300 K": [-0.19, -0.14, -0.07, -0.01], "600 K": [-0.42, -0.3, -0.18, -0.06], "900 K": [-0.66, -0.48, -0.3, -0.12]}, "conductivity_mass_in_electron_masses": {"300 K": [9.9, 9.9, 9.9, 10], "600 K": [12, 12, 13, 13], "900 K": [15, 15, 15, 16]}, "seebeck_mass_in_electron_masses": {"300 K": [11, 11, 11, 10], "600 K": [6.6, 6.7, 6.6, 6.1], "900 K": [5.1, 5.1, 5.0, 4.7]}, "highest_power_factor_over_relaxation_time_1e10_W_per_m_K2_s": {"300 K": 12, "600 K": 11, "900 K": 11}, "doping_at_that_power_factor_per_cm3": {"300 K": 1e+21, "600 K": 1e+21, "900 K": 1e+21}, "seebeck_coefficient_at_that_power_factor_microvolt_per_K": {"300 K": 208, "600 K": 228, "900 K": 246}, "gap_of_these_bands_eV": 6.6}, "structure": {"cell": {"a": 6.845}, "sites": [["Li", "4a", 0.0837, 0.0837, 0.0837], ["Sb", "4a", 0.3999, 0.3999, 0.3999], ["F", "4a", 0.928, 0.928, 0.928], ["F", "12b", 0.039, 0.6252, 0.1806]], "relaxed_in": "r²SCAN", "starting_structure": "a calculated one from the Materials Project"}, "ground_state": {"method": "r²SCAN", "program": "dft", "energy_above_hull_meV_per_atom": 0, "magnetic_order": "none"}, "notes_on_the_results": {"notes": ["The holes are so heavy that they may hop rather than move in bands, which the calculation assumes.", "The bands are r²SCAN's, corrected by a fit to HSE06's own levels at 34 k-points. Near the edges the fit misses a point that is left out of it by about 1 meV, on average.", "The bands have a gap of 6.60 eV, against a gap of 5.72 eV in r²SCAN with spin–orbit coupling.", "Within 0.3 eV of their top, the valence bands have maxima at a point near k = (0.32, 0.03, 0.05) (one valley, in one spin–orbit branch), at X (one valley, in one spin–orbit branch, 0.01 eV lower), at X (3 valleys, 0.03 eV lower) and at Γ (one valley, 0.13 eV lower). Here k is in the reciprocal axes of the conventional cell. Valleys with a barrier of under 15 meV between them count as one. Where the coupling parts the spins, a valley that is named for a point may lie beside it.", "The highest power factor is sought among the dopings of 10¹⁷ to 10²¹ per cm³ that give the coefficient the carriers' own sign, and leave the Fermi level within 0.5 eV of the gap. At 300, 600 and 900 K it is still rising at one of those limits.", "The remaining notes are on the crystal's structure and ground state.", "Learned potentials relaxed some other structures of this formula and put them higher, and DFT didn't calculate them, so one may still be lower."]}, "run_times": {"this_property": ["r²SCAN+SOC single point with band energies, 5 runs (24 atoms, 32 k-points): from 11 s (bands at 5 k-points) to 63 s (bands at 69 k-points) on 16 vCPUs, summing to 2.3 min.", "Gaussian-process model of a hybrid's correction to the bands, 3 runs: 1 to 2 s each on 4 vCPUs (AMD EPYC), summing to 5 s.", "HSE06+SOC single point with band energies, 5 runs (24 atoms, 3×3×3 k-mesh, bands at 6 k-points, light settings): 76 s to 4.3 min each on 32 vCPUs, summing to 14 min.", "BoltzTraP2, band interpolation and Boltzmann transport (24 atoms, 18 bands, 51 irreducible k-points): 5 s on 4 vCPUs (AMD EPYC).", "BoltzTraP2, band interpolation and search for valleys (24 atoms, 18 bands, 51 irreducible k-points): 2 s on 4 vCPUs (AMD EPYC).", "Together these used 7.8 vCPU-hours."]}}